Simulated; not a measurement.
{"formula": "Sr2Au", "space_group": "Pnnm", "property": "plasma frequency and Fermi velocity", "method": {"name": "r²SCAN", "program": "The DFT code and BoltzTraP2 26.3.1", "known_error": "In our tests on 28 metals, its plasma frequencies missed the measured ones by 13% in the median and were mostly too high, most of all in the magnets Fe and FeSn, at 1.7 and 2.6 times the measured."}, "notes": ["BoltzTraP2 interpolated the bands from 375 irreducible k-points. The sums over the Fermi surface are at 300 K, without spin–orbit coupling. The plasma frequency is Drude's, unscreened. All electrons are taken to have one mean free path λ, which isn't calculated. Correlations that make electrons heavier are left out."], "structure": {"cell": {"a": 7.273, "b": 7.548, "c": 4.551}, "sites": [["Sr", "4g", 0.2673, 0.3262, 0], ["Au", "2a", 0, 0, 0]], "relaxed_in": "r²SCAN", "starting_structure": "a calculated one from the Alexandria database"}, "values": {"plasma_frequency_eV": 3.22, "rms_fermi_velocity_1e5_m_per_s": 5.44, "resistivity_times_mean_free_path_1e-16_ohm_m2": 26.5, "lowest_plasma_frequency_eV": 2.73, "highest_plasma_frequency_eV": 3.48, "resistivity_times_mean_free_path_along_best_axis_1e-16_ohm_m2": 23.3, "resistivity_times_mean_free_path_along_worst_axis_1e-16_ohm_m2": 35.6}, "ground_state": {"method": "r²SCAN", "program": "dft", "energy_above_hull_meV_per_atom": 2, "magnetic_order": "none"}, "notes_on_the_results": {"notes": ["The plasma frequency is 3.48 eV along b, 3.39 along a and 2.73 along c, with a root mean square of 3.22. On their own k-mesh, these sums have 0.56 states per eV and atom at the Fermi level.", "The resistivity times λ is 23.3 × 10⁻¹⁶ Ω m² along a, 23.6 along b and 35.6 along c, with a harmonic mean of 26.5."]}, "run_times": {"this_property": ["r²SCAN single point with band energies (6 atoms, 180 k-points, bands at 63 k-points): 30 s on 4 vCPUs (AMD EPYC).", "r²SCAN single point with band energies, 4 runs (6 atoms, 180 k-points): from 11 s (bands at 156 k-points) to 22 s (bands at 375 k-points) on 16 vCPUs (AMD EPYC), summing to 57 s.", "BoltzTraP2, band interpolation and Boltzmann transport, 3 runs (6 atoms, 4 bands): from 3 s (63 irreducible k-points) to 3 s (375 irreducible k-points) on 4 vCPUs (AMD EPYC), summing to 9 s.", "Together these used 18 vCPU-minutes."]}}